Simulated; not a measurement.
{"property": "capture of carriers at a defect's level", "host": "monoclinic HfO₂", "formula": "HfO2", "space_group": "P2_1/c", "defect": "In on a site of Hf next to S on a site of O", "symbol": "In_Hf–S_O", "level": "(+3/+2)", "lies_on": "site 1 of O's 2 kinds (4 Hf at a mean 2.20 Å in the crystal)", "method": "Every value is calculated by DFT, and not measured, in our plane-wave PAW DFT code. Each is under its method's name: the screened hybrid HSE06; DD-r²SCAN, which is r²SCAN with a share of 1/ε∞ = 0.22 of unscreened exact exchange; the middle-range hybrid HISS; or plain r²SCAN, whose gap is too narrow. The cell has 144 sites, on r²SCAN's lattice, with one mean-value k-point and smooth cutoffs centred on 510 eV (HSE06 and HISS) and 540 eV (DD-r²SCAN and r²SCAN). Each charge's start came from a search of many sites, shapes and spins in r²SCAN and HSE06, on an earlier build. HSE06 relaxed those starts. To find two states that a downhill path joins, one charge's structure is then given the other charge and relaxed. Each method relaxed both states at those spins, and followed each along the line through the minima, with closed shells kept unpolarised. Lower electronic states were searched for at both minima's structures, and not at the other points. The points take a looser SCF tolerance than the default, which moved a test's energy by under 0.2 meV. Where the carrier leaves its orbital on the defect, the difference of the two curves is extended as a straight line. Levels have Kumagai and Oba's correction (Phys. Rev. B 89, 195205), and count from that method's own band edges. The ions beyond the cell are added, as a second vibration that a point charge displaces, to the relaxation energies, Huang–Rhys factors, light, barriers and cross-sections. Cross-sections follow Alkauskas, Yan and Van de Walle (Phys. Rev. B 90, 075202), on each method's anharmonic curves. All take HSE06's electron–phonon coupling with the bands within 26 meV of the edge, uncorrected for the cell's charge, and a point charge's Sommerfeld factor at HSE06's harmonic mean mass. That analysis is by our own code. There is no spin–orbit coupling, dispersion term, vibrational entropy or narrowing of the gap by vibrations.", "lab_check": {"result": "This kind missed most of the marks that were set before it was compared with measurements. Only its levels passed. The figures are HSE06's, mostly for Si, Ge and GaN, and no gate oxide or silicon nitride was checked.", "levels": "Passed in HSE06 and DD-r²SCAN, and missed in the other two. 55 of 57 were found, and missed by 0.13 eV on average (10% of the gap), and by up to 0.67. DD-r²SCAN's missed by 0.13, HISS's by 0.18 and r²SCAN's by 0.28. Differences within a host missed by 0.14 eV, which is 90% of their mean size, though those over 0.2 eV had the right sign in 93% of pairs. The only three in oxides (Ga₂O₃ and ZnO) were all about 0.4 eV too shallow (34 to 71% of their depth). HSE06's gaps of GaN and AlN are 8% too narrow, and the other hybrids' 5 to 16% too wide. Oxides' gaps may be further off.", "relaxation_energies": "Missed. 20 were too large by 0.17 eV on average (53% of the measured mean), as an offset and not a factor, and the other hybrids' were larger still. In GaN about 0.07 eV of that comes from how the measured ones are defined. Changes within a host were good to 28%, and those over 0.1 eV had the right sign in 96% of pairs. Ten phonon energies were 37% too low, largely as they leave out the ions beyond the cell.", "light": "Missed. All 16 energies were too low, by 0.45 eV on average (17%; DD-r²SCAN's missed by 12% and HISS's by 11%) and by up to 1.3 in ZnO, though changes over 0.2 eV within a host all had the right sign. Ten widths in GaN were within 11% on average, but their order was unreliable.", "cross_sections": "Missed badly. 30 of 44 got a value. The 16 that release under three times their relaxation energy were off by a median factor of 10, and by up to 10⁵. The other 14 were off by a median factor of about 6,000, and by up to 10¹⁰ or more, nearly all too low, as were all 7 at attractive centres.", "barriers": "Missed. The cross-sections' own had a value for only 11, which missed by 0.02 eV on average, or as much as their size. Of the 16 classical barriers on the curves, 8 were under 0.1 eV, and the rest were 0.12 to 2.3 eV. So a high barrier or a small cross-section here doesn't show that the real capture is slow."}, "known_error": "A random sample, of 69 levels of 25 defects, was repeated in HSE06 in a cell about twice as large, at one k-point. In gaps over 2 eV the levels moved by 0.3% of the gap on average, the relaxation energies by 1.5% of their mean and the barriers by 5% of theirs. In narrower gaps those were 1.3%, 7% and 27%, the last mostly in a few cases. Cross-sections typically moved under twofold, but at worst by over 10⁵ (in Ge). By the later, fuller set of those repeats, about one in nine distances between the minima, and one in seven Huang–Rhys factors, moved by 10% or more. Searching 26 crossings in all coordinates changed their barriers by about 20% of their mean, and lowered 5 by over 0.1 eV. In a small cell, VASP's HSE06 repeated 172 sums of the two relaxation energies to 0.3% of their mean in the wider gaps, and to 0.5% in the narrower. In one more it ended in another electronic state, and was 55% higher. A barrier that rests on an extended curve is rough. Searching 61 defects again, with three times the random moves, found a lower state at 7 of their 183 stable charges (4%).", "definitions": "Q is the mass-weighted distance along the straight line from the higher charge's minimum (x = 0) to the lower's (x = 1). A charge's relaxation energy is its energy at the other's structure above its own minimum. Its phonon energy is from the cell's curvature along Q about that minimum, and its Huang–Rhys factor counts the phonons in its relaxation. A barrier on the curves is the least classical energy at which the two states meet, with the carrier at its band's edge. Tunnelling or a crossing off the line can make a real activation energy far lower, and a repulsive centre's field adds to it. Marcus's is (released − λ)²/4λ, for the mean relaxation energy λ, where the two are within twofold. A capture is inverted if it releases more than the final charge's relaxation energy. Light's energies are vertical ones, between the level and that band's edge. They're given where they lie in the gap and both charges keep the carrier on the defect, and don't show that it glows. A width is at half height, for a Gaussian. It takes one vibration along the line for all those in the cell, and so is narrower than they would give wherever soft and stiff ones both take part. A cross-section is for direct capture by many phonons alone, into one final structure, and is the coefficient over √(3kT/m), with the density-of-states mass. It leaves out capture through excited or hydrogen-like states, other vibrations, Auger capture and light, so a real one can be far larger. The carrier is taken to be in its band, though many oxides trap holes by themselves. A host's atom between the sites, with an empty site beside it, has sometimes just swung aside by about 1 Å, with its bonds whole. A small v is a vacancy.", "notes_with_values_in_HSE06_unless_they_name_another_method": ["In this host HSE06 traps a hole with no defect, about 0.11 eV from its band's edge. So a defect binds one only by as much as its level is deeper than that.", "Some of these results are doubtful; see the notes after them."], "band_gap_eV": {"HSE06": 5.72, "DD-r²SCAN": 6.58, "HISS": 6.58, "r²SCAN": 4.59}, "level_above_valence_band_eV": {"HSE06": 3.02, "DD-r²SCAN": 3.4, "HISS": 3.67, "r²SCAN": 2.06}, "distance_between_the_minima_u½Å": {"HSE06": 4.25, "DD-r²SCAN": 4.21, "HISS": 4.2, "r²SCAN": 4.34}, "longest_move_of_an_atom_Å": {"HSE06": 0.43, "DD-r²SCAN": 0.43, "HISS": 0.43, "r²SCAN": 0.45}, "part_of_each_relaxation_energy_from_ions_beyond_the_cell_eV": 0.28, "states": [{"charge": 3, "net_spin_μB": 0, "structure_in_HSE06": "One In lies between the sites, with 6 O at 2.03 to 2.46 Å and 1 S at 2.59 Å. One S lies between the sites, with 2 O at 1.58 to 1.60 Å, 1 In at 2.59 Å and 2 Hf at 2.67 to 2.96 Å. A 7-fold site of Hf is empty, 1.44 Å from the In and 1.19 Å from the S. A 4-fold site of O is empty, 3.28 Å from the In and 1.56 Å from the S. The two empty sites are 2.24 Å apart. Those two atoms are 2.59 Å apart.", "relaxation_energy_eV": {"HSE06": 2.76, "DD-r²SCAN": 2.84, "HISS": 3.06, "r²SCAN": 2.41}, "phonon_energy_meV": {"HSE06": 51, "DD-r²SCAN": 53, "HISS": 54, "r²SCAN": 49}, "Huang_Rhys_factor": {"HSE06": 52.0, "DD-r²SCAN": 52.0, "HISS": 55.0, "r²SCAN": 47.0}}, {"charge": 2, "net_spin_μB": 1, "structure_in_HSE06": "One In lies between the sites, with 6 O at 2.02 to 2.39 Å and 1 S at 2.59 Å. One S lies between the sites, with 1 O at 1.60 Å, 1 In at 2.59 Å and 4 Hf at 2.61 to 3.19 Å. A 7-fold site of Hf is empty, 1.33 Å from the In and 1.39 Å from the S. A 4-fold site of O is empty, 3.19 Å from the In and 1.21 Å from the S. The two empty sites are 2.24 Å apart. Those two atoms are 2.59 Å apart.", "relaxation_energy_eV": {"HSE06": 2.2, "DD-r²SCAN": 2.31, "HISS": 2.35, "r²SCAN": 2.16}, "phonon_energy_meV": {"HSE06": 29, "DD-r²SCAN": 30, "HISS": 30, "r²SCAN": 28}, "Huang_Rhys_factor": {"HSE06": 69.0, "DD-r²SCAN": 71.0, "HISS": 72.0, "r²SCAN": 71.0}}], "electron_capture": {"reaction": "In_Hf–S_O(+3) + e⁻ → In_Hf–S_O(+2)", "centre": "attractive", "energy_released_eV": {"HSE06": 2.7, "DD-r²SCAN": 3.18, "HISS": 2.91, "r²SCAN": 2.52}, "barrier_rests_on_an_extended_curve_in": "HSE06, DD-r²SCAN, HISS and r²SCAN", "barrier_on_the_curves_eV": {"HSE06": 0.03, "DD-r²SCAN": "0.1 to 0.2, by where the extension begins", "HISS": 0.03, "r²SCAN": 0.01}, "Marcus's_barrier_eV": {"HSE06": 0.01, "DD-r²SCAN": 0.04, "HISS": 0.0, "r²SCAN": 0.01}, "emitted_light_eV": {"HSE06": 0.5, "DD-r²SCAN": 0.87, "HISS": 0.56, "r²SCAN": 0.37}, "absorbed_light_that_frees_the_carrier_eV": {"HSE06": 5.46, "DD-r²SCAN": 6.02, "HISS": 5.97}, "doubts_on_the_cross_section": "A value over 2.7e-14 cm² passes what s-wave scattering allows at 300 K, so it only shows that the capture is very fast.", "direct_multiphonon_cross_section_at_300_K_cm²": {"HSE06": 2.6e-13, "HISS": 2.2e-13, "r²SCAN": 4e-13}, "its_range_among_the_hybrids_in_decades": 0.1, "in_HSE06": {"coupling_eV_per_u½Å": 0.02, "coupling_taken_at": "In_Hf–S_O(+2)", "Sommerfeld_factor_at_300_K": 31.0, "coefficient_at_300_K_cm³_per_s": 2.4e-06, "cross_section_cm²": {"150 K": 4.8e-13, "450 K": 1.8e-13}, "its_activation_energy_near_300_K_eV": -0.02}}, "hole_capture": {"reaction": "In_Hf–S_O(+2) + h⁺ → In_Hf–S_O(+3)", "centre": "repulsive", "energy_released_eV": {"HSE06": 3.02, "DD-r²SCAN": 3.4, "HISS": 3.67, "r²SCAN": 2.06}, "barrier_on_the_curves_eV": {"HSE06": 0.01, "DD-r²SCAN": 0.05, "HISS": 0.05, "r²SCAN": 0.02}, "Marcus's_barrier_eV": {"HSE06": 0.03, "DD-r²SCAN": 0.07, "HISS": 0.09, "r²SCAN": 0.01}, "emitted_light_eV": {"HSE06": 0.26, "DD-r²SCAN": 0.56, "HISS": 0.6}, "absorbed_light_that_frees_the_carrier_eV": {"HSE06": 5.22, "DD-r²SCAN": 5.71, "HISS": 6.02, "r²SCAN": 4.22}, "doubts_on_the_cross_section": "The coupling was taken at a minimum beyond the stretch over which the curves follow one orbital, so it may be another orbital's. A point charge overstates the repulsion of so heavy or weakly screened a carrier.", "direct_multiphonon_cross_section_at_300_K_cm²": {"HSE06": 1.4e-20, "DD-r²SCAN": 5e-21, "HISS": 4.6e-21, "r²SCAN": 8.5e-21}, "its_range_among_the_hybrids_in_decades": 0.5, "in_HSE06": {"coupling_eV_per_u½Å": 0.007, "coupling_taken_at": "In_Hf–S_O(+3)", "Sommerfeld_factor_at_300_K": 6.9e-06, "coefficient_at_300_K_cm³_per_s": 9.4e-14, "cross_section_cm²": {"150 K": 3.9e-22, "450 K": 7.3e-20}, "its_activation_energy_near_300_K_eV": 0.12}}, "agreement_between_methods": {"the_level_lies": {"in the gap's upper half": "HSE06, DD-r²SCAN and HISS", "in the gap's lower half": "r²SCAN"}, "the_lower_barrier_on_the_curves_is": {"neither, within 0.05 eV or both too high": "HSE06, HISS and r²SCAN"}, "the_electron's_capture_is": {"inverted": "HSE06, DD-r²SCAN, HISS and r²SCAN"}, "the_hole's_capture_is": {"inverted": "HSE06, DD-r²SCAN and HISS", "not inverted": "r²SCAN"}, "range_of_λ_among_the_hybrids_as_percent_of_its_mean": 9}, "atoms_in_HSE06": {"orbital_that_takes_the_carrier": "By Löwdin's projections at x = 0.5 and one k-point, which can make like atoms differ, it has 46% on S1 (mostly p), 25% on O2 (mostly p) and 6% on Hf1 (mostly d), and 2% on the half of the atoms that is furthest from the defect.", "bonds_and_near_distances_that_change_most_Å_from_+3_to_+2": ["O2–S1 1.602 → 2.196", "Hf1–S1 3.413 → 2.947", "Hf4–O2 2.357 → 2.168", "Hf4–S1 2.964 → 3.135", "Hf3–S1 3.534 → 3.367", "Hf5–O2 2.276 → 2.117"], "columns": "atom | place at x = 0, in Å from the defect's middle | move to x = 1, in Å | moments at x = 0 and 1, in μB | Bader charges likewise", "nearest_atoms": ["In1 | 1.00 0.21 -1.44 | -0.07 0.02 0.07 | 0.00 0.01 | 1.95 1.95", "S1 | -0.30 0.37 0.80 | 0.06 -0.41 0.13 | 0.00 0.47 | 1.26 0.44", "O1 | 0.78 1.04 1.73 | -0.04 -0.16 0.08 | 0.00 0.03 | -1.35 -1.32", "O2 | -1.37 1.56 0.80 | -0.17 0.17 0.10 | 0.00 0.28 | -1.35 -1.21", "O3 | 1.35 2.16 -0.99 | -0.01 0.01 0.03 | 0.00 0.00 | -1.31 -1.31", "O4 | 2.00 -0.70 0.11 | 0.15 0.10 -0.06 | 0.00 0.02 | -1.34 -1.33", "O5 | -0.55 -1.10 -1.80 | -0.01 -0.01 -0.01 | 0.00 0.00 | -1.38 -1.38", "O6 | -1.26 -3.23 0.72 | -0.03 -0.03 -0.01 | 0.00 0.00 | -1.43 -1.43", "O7 | 2.23 -1.32 -2.50 | -0.01 0.00 0.00 | 0.00 0.00 | -1.38 -1.38", "O8 | -2.98 -0.61 0.14 | -0.03 0.00 -0.02 | 0.00 0.01 | -1.37 -1.37", "Hf1 | -0.18 -2.60 2.47 | 0.00 0.03 -0.03 | 0.00 0.04 | 2.74 2.73", "O9 | 1.73 1.05 -3.46 | -0.01 0.00 0.01 | 0.00 0.00 | -1.38 -1.38", "O10 | -0.95 1.58 -2.03 | 0.01 -0.02 0.01 | 0.00 0.00 | -1.38 -1.38", "Hf2 | -2.63 0.04 2.07 | 0.03 0.07 -0.03 | 0.00 0.03 | 2.70 2.71", "Hf3 | -2.12 -2.16 -0.87 | -0.02 0.00 0.00 | 0.00 0.00 | 2.77 2.76", "Hf4 | -0.28 2.81 2.48 | -0.04 -0.08 -0.08 | 0.00 0.01 | 2.78 2.78", "Hf5 | -1.99 3.06 -0.80 | 0.02 -0.05 0.07 | 0.00 0.02 | 2.80 2.80"]}, "curves_in_HSE06": {"columns": "x | Q in u½Å | the cell's energy in eV above its own minimum, of In_Hf–S_O(+3) | of In_Hf–S_O(+2). Brackets mark a point that the curve leaves out, as one charge's electrons are changing their state there or before it, and a dash one that wasn't obtained.", "points": ["-0.53 | -2.23 | 2.658 | –", "-0.41 | -1.76 | 1.448 | –", "-0.29 | -1.25 | 0.634 | –", "-0.19 | -0.81 | 0.238 | (2.522)", "0.00 | 0.00 | 0.000 | (1.915)", "0.25 | 1.06 | 0.270 | 1.107", "0.50 | 2.12 | 0.882 | 0.490", "0.75 | 3.18 | 1.651 | 0.119", "1.00 | 4.25 | 2.473 | 0.000", "1.27 | 5.39 | 3.336 | 0.125", "1.59 | 6.77 | (4.250) | 0.576", "1.95 | 8.26 | (5.045) | 1.370", "2.36 | 10.02 | – | 2.715"]}, "host_crystal": {"primitive_cell_Å": ["5.1136 0.0000 -0.0068", "0.0000 5.1816 0.0000", "-0.8647 0.0000 5.2237"], "supercell_matrix": [[-1, 2, -1], [1, 2, 1], [2, -1, -1]], "nearest_image_Å": 12.4, "means_over_directions_in_r²SCAN": {"optical_permittivity": 4.55, "static_permittivity": 17.6, "mean_longitudinal_optical_phonon_meV": 83}, "masses_of_one_band_and_valley_in_HSE06": {"electron": {"density_of_states": 1.6, "harmonic_mean": 1.3}, "hole": {"density_of_states": 3.1, "harmonic_mean": 2.7}}}, "notes_on_the_results": {"notes_with_values_in_HSE06_unless_they_name_another_method": ["In In_Hf–S_O(+3), In has left its site.", "In In_Hf–S_O(+3), S has left its site.", "This In_Hf–S_O(+2) lies 0.60 eV above the lowest that was found at that charge, which lies on site 2 of O's 2 kinds (3 Hf at a mean 2.08 Å in the crystal). The level between the two charges' lowest states, which needs a change of site, is at 2.42 eV from the valence band's edge.", "In In_Hf–S_O(+2), In has left its site.", "In In_Hf–S_O(+2), S has left its site.", "In_Hf–S_O(+2) is never the lowest charge (a negative U), by at least 0.57 eV: +3 and +1 are equal at 1.84 eV from the valence band's edge, though their lowest states and its own aren't all on one kind of site.", "In HSE06, HISS and r²SCAN the carrier changes its orbital on the defect between the minima. The curves keep to one orbital, so barriers beyond that change are less sure.", "In DD-r²SCAN the range of the electron's barrier includes an extension from a point at which two orbitals seem to mix, which tends to be too high.", "In DD-r²SCAN the curves leave out one or more points at or between the minima, from where the energy or slope breaks from their trend, so barriers beyond that are less sure."]}, "run_times": ["HSE06 relaxation and search for lower electronic states in our DFT code, 4 runs (144 atoms): 29 to 45 s each on one H100.", "HSE06 in our DFT code: both charges' relaxations, the points of both curves, and the searches for lower electronic states (144 atoms): 265 s on one H100.", "HSE06 relaxation of the perfect supercell, and band edges in the primitive cell, in our DFT code (144 atoms): 19 s on one H200.", "HSE06 electron–phonon couplings with the band edges in our DFT code (144 atoms): 157 s on one H100.", "DD-r²SCAN in our DFT code: both charges' relaxations, the points of both curves, and the searches for lower electronic states (144 atoms): 323 s on one H100.", "DD-r²SCAN relaxation of the perfect supercell, and band edges in the primitive cell, in our DFT code (144 atoms): 17 s on one H200.", "HISS in our DFT code: both charges' relaxations, the points of both curves, and the searches for lower electronic states (144 atoms): 332 s on one H100.", "HISS relaxation of the perfect supercell, and band edges in the primitive cell, in our DFT code (144 atoms): 49 s on one H200.", "r²SCAN in our DFT code: both charges' relaxations, the points of both curves, and the searches for lower electronic states (144 atoms): 1,460 s on 32 vCPUs (AMD EPYC 9755).", "r²SCAN relaxation of the perfect supercell, and band edges in the primitive cell, in our DFT code (144 atoms): 20 s on 32 vCPUs (AMD EPYC)."]}